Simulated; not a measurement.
{"formula": "GaTe", "space_group": "C2/m", "property": "the optical frequencies, with the atoms that move in each", "method": {"name": "lattice dynamics at Γ, starting from the crystal as relaxed in PBE", "program": "our DFT code", "run_in": "PBE", "as_run": ["Our DFT code calculated the vibrations at Γ by perturbation theory in PBE, for the relaxed crystal."], "in_general": "The harmonic frequencies at the zone centre of the primitive cell are calculated in the ground state's own method and magnetic order, for a metal or an insulator. They leave out the longitudinal shift, anharmonicity and the rest of the zone, so they can't show that a crystal is stable. Against 15 or more crystals' measurements, r²SCAN's and HSE06's highest frequency was typically 2 or 3% off, more if soft. Our DFT code gives the force constants, or VASP the forces on displaced atoms, from which our own scripts take them. The scripts impose the crystal's symmetry and the acoustic sum rule, and find the modes."}, "notes": ["Our DFT code calculated the vibrations at Γ by perturbation theory in PBE, for the relaxed crystal."], "values": {"lowest_optical_vibration_at_Γ_in_cm⁻¹": 37, "highest_vibration_at_Γ_without_the_longitudinal_shift_in_cm⁻¹": 269}, "structure": {"cell": {"a": 18.996, "b": 4.14, "c": 11.141, "beta": 109.45}, "sites": [["Ga", "4i", 0.0619, 0, 0.0844], ["Ga", "4i", 0.2651, 0, 0.6942], ["Ga", "4i", 0.3592, 0, 0.5869], ["Te", "4i", 0.0468, 0, 0.3192], ["Te", "4i", 0.3307, 0, 0.3341], ["Te", "4i", 0.3515, 0, 0.9407]], "relaxed_in": "PBE", "starting_structure": "a measured one from the Crystallography Open Database"}, "notes_on_the_results": {"notes": ["Optical vibrations at Γ in cm⁻¹, each with the element that has the largest share of its kinetic energy: 37 (66% Te), 40 (65% Te), 41 (63% Te), 49 (70% Te), 50 (64% Te), 53 (64% Te), 61 (68% Te), 61 (66% Te), 64 (64% Te), 68 (59% Te), 83 (82% Te), 88 (60% Te), 98 (93% Te), 103 (92% Te), 106 (96% Te), 132 (50% Ga), 141 (57% Te), 150 (58% Ga), 152 (66% Ga), 155 (64% Ga), 157 (64% Ga), 158 (64% Ga), 163 (64% Ga), 164 (65% Ga), 167 (72% Ga), 187 (72% Ga), 196 (69% Ga), 200 (77% Ga), 202 (73% Ga), 203 (82% Ga), 251 (96% Ga), 260 (95% Ga), 269 (93% Ga). In a polar crystal these are the transverse frequencies.", "Each element's frequency in cm⁻¹, if one of its atoms moved in every primitive cell, all in step, with the other atoms held, as a root mean square over sites and directions: Ga 167 and Te 108. The root mean square of all the frequencies at Γ, with the three acoustic ones as zero, is 141 cm⁻¹."]}, "run_times": {"this_calculation": ["Our DFT code, PBE DFPT Γ-point phonons with their ground state, 2 runs (12 atoms): 4.8 min (60 k-points) and 31 min (240 k-points) on 16 vCPUs."]}}